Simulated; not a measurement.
{"material": "amorphous SiO₂/largely crystalline HfO₂ with an oxide layer of Ag", "family": "dipole layers between amorphous silica and largely crystalline hafnia", "design": {"dopant": "Ag", "codopant": null, "share": 50}, "added_cations_1e14_per_cm2": {"Ag": 7.26}, "method": "Learned potentials made this structure. NEP89 quenched the two films, and PET-MAD relaxed them, and then, with every mass set to 25 u, melted the middle of the stack at 5000 K, held it at 3200 K for 4.5 ps, cooled it to 1400 K in 9 ps and then to 100 K, and relaxed it. r²SCAN at 500 eV (PAW, Γ point, dipole correction) then relaxed it for up to 12 steps, towards 0.12 eV/Å. Atoms tagged 0 stayed where the potentials put them, and those tagged 2 moved as one body. The undoped stacks' and crystalline oxides' values were calculated beforehand in the DFT code, with the same PAW files. A threshold shift is the vacuum step of a blank, which is the same stack with a layer of HfO₂, less this stack's.", "check_against_measurements": "This method missed its check: for six elements, differences between mean shifts were 0.32 V off, where 0.25 was allowed and predicting no change gives 0.44. That supports a large change's direction, and not its size. The other quantities are unchecked. No measured shift was compared for Ag.", "limits": "There is no silicon channel, gate metal or fixed charge, and the layer was put at the interface by hand. The potentials have no explicit long-range electrostatics. PET-MAD's energies favour large dipoles more than r²SCAN's do, so it probably exaggerates differences between layers. The slab's free faces can set its gap. The melt's height is fixed by an assumed volume for each oxide, which the added thickness mostly repeats.", "note": "This is one small glass. Its step scatters from glass to glass by 0.6 to 1.2 V, depending on the layer, so only the mean of many is a prediction. A state's shares are as the DFT code divides it among the atoms, and another division would give other shares.", "zero_of_the_shifts": "The blank only adds HfO₂ to HfO₂, which should shift nothing, yet its vacuum step lies 0.26 ± 0.05 V from that of the stack with no layer, for an unknown cause. So the zero of these shifts is unsure by about that much, and those from the blank were mostly more negative than the measured ones.", "threshold_shift_of_all_cells_V": {"mean": -0.943, "standard_error": 0.082, "cells": 121, "mean_from_the_stack_with_no_layer": -0.669}, "r2SCAN": {"vacuum_step_hafnia_less_silica_eV": -1.565, "slab_gap_eV": 1.922, "highest_filled_state_shares": {"Si": 0.04, "O": 0.77, "Hf": 0.0, "Ag": 0.19}, "lowest_empty_state_shares": {"Si": 0.01, "O": 0.4, "Hf": 0.08, "Ag": 0.52}, "threshold_shift_V": 0.16, "largest_force_left_eV_per_angstrom": 0.076, "dopants": {"Ag": {"effective_coordination_number": 3.37, "oxygen_bond_angstrom": 2.338, "share_of_its_oxygens_on_Si": 0.33, "share_of_its_oxygens_on_Hf": 0.75}}, "Si_O_Si_bridges": 45, "oxygens_on_one_Si": 6, "O_O_bonds": 0}, "structure_from_the_learned_potentials": {"cell_angstrom": [10.5, 10.5, 28.0], "elements": "Si O Si O O Si Si O Si O O O O Si O Si O O O O Si O Si O O Si Si Si O O O O Si O O Si O O O Si O O O Si O Si O O O O O O O Si Si O O O O O O O Si Si Si O Si O O Si O O O Hf O O O Hf Hf O Hf O O O O O O O O O O Hf O O O Hf O O O Hf O O O O O Hf O O O Hf O Hf O Hf Hf O Hf O O O O O Hf Hf O Hf Hf O O O Hf O Hf Hf O O Hf O O O Hf O Hf Hf Ag O Ag O Ag O O Ag Ag Ag Ag Ag", "tags": "000011000110111111111010000111101010110101001101010011001110000000001100122111212212122122211111112122112221221221221211122211112212211221222111111111111111", "positions_angstrom": [[4.75, 7.036, 8.374], [2.42, 5.132, 5.628], [0.911, 1.338, 5.893], [9.968, 1.146, 5.124], [7.471, 0.466, 12.226], [7.496, 5.802, 9.089], [4.015, 5.354, 6.005], [6.361, 6.863, 8.584], [9.177, 10.267, 5.557], [0.117, 8.692, 9.671], [4.149, 9.776, 10.822], [8.077, 5.046, 7.726], [2.254, 3.747, 12.869], [3.469, 0.716, 10.268], [6.603, 4.723, 10.005], [0.992, 9.505, 10.796], [2.474, 4.366, 10.273], [7.258, 4.659, 12.567], [4.355, 0.997, 8.953], [2.461, 8.421, 8.89], [1.347, 4.589, 9.128], [4.184, 5.686, 7.614], [3.306, 8.417, 10.296], [8.884, 2.545, 7.838], [4.571, 6.675, 5.217], [6.017, 2.934, 5.98], [1.333, 4.062, 6.221], [7.289, 1.55, 11.071], [2.101, 8.37, 11.389], [8.065, 2.606, 14.048], [1.92, 0.218, 10.136], [9.097, 10.41, 7.197], [0.764, 3.025, 12.984], [2.568, 8.235, 5.236], [3.454, 2.038, 11.216], [8.727, 3.839, 6.865], [0.251, 10.01, 12.108], [6.958, 1.009, 9.554], [7.56, 3.459, 5.776], [8.396, 4.117, 13.617], [10.188, 4.301, 6.228], [6.081, 2.539, 11.468], [1.618, 2.688, 5.387], [0.97, 7.788, 8.589], [1.018, 6.177, 8.896], [10.017, 2.469, 10.438], [4.386, 8.223, 7.313], [8.533, 2.629, 11.014], [6.209, 0.022, 7.232], [9.896, 1.03, 9.661], [0.701, 8.116, 7.054], [10.209, 9.089, 5.036], [0.004, 3.796, 9.632], [3.229, 3.64, 11.517], [6.171, 10.5, 5.602], [0.667, 1.459, 7.492], [8.638, 6.528, 9.882], [4.594, 4.461, 11.819], [4.312, 7.221, 9.955], [5.818, 1.536, 5.141], [7.659, 10.104, 5.026], [1.819, 3.884, 7.743], [4.148, 8.184, 5.691], [5.887, 1.155, 8.342], [1.2, 8.951, 5.75], [4.926, 4.071, 5.588], [9.696, 1.158, 8.083], [5.078, 9.391, 5.101], [10.023, 4.119, 13.039], [6.174, 4.158, 11.441], [1.77, 10.483, 5.762], [5.759, 2.565, 7.551], [4.052, 7.677, 14.874], [4.256, 2.479, 22.549], [0.256, 9.483, 20.961], [4.254, 0.537, 19.054], [0.845, 8.276, 14.559], [5.103, 9.132, 18.921], [6.922, 7.729, 21.446], [4.143, 4.71, 18.574], [4.259, 5.978, 22.548], [3.113, 0.73, 22.971], [6.462, 9.332, 17.478], [5.555, 7.728, 22.919], [9.378, 10.296, 14.705], [0.258, 5.981, 20.96], [5.507, 9.482, 20.962], [9.732, 0.875, 18.612], [0.304, 4.229, 22.916], [8.032, 2.479, 21.157], [8.035, 5.98, 21.156], [7.67, 0.56, 14.273], [6.648, 7.701, 19.424], [8.515, 5.22, 14.787], [2.544, 10.254, 14.856], [5.748, 5.938, 18.751], [1.499, 9.628, 17.186], [1.66, 0.726, 19.29], [8.363, 4.23, 22.968], [2.557, 5.994, 18.721], [5.504, 2.48, 20.962], [3.115, 7.73, 22.97], [4.141, 7.334, 18.888], [1.432, 7.722, 19.341], [0.253, 2.478, 20.958], [9.508, 2.478, 22.545], [3.112, 4.23, 22.973], [2.095, 6.511, 16.846], [5.554, 4.228, 22.918], [9.511, 9.478, 22.549], [6.805, 0.98, 19.211], [9.508, 5.978, 22.546], [0.306, 0.73, 22.918], [5.622, 8.286, 15.904], [1.671, 4.23, 21.445], [2.785, 9.48, 21.158], [0.406, 9.513, 18.83], [5.507, 5.979, 20.961], [6.4, 9.505, 14.568], [9.199, 8.868, 18.096], [1.544, 4.279, 19.331], [8.365, 0.731, 22.973], [4.258, 9.48, 22.547], [6.921, 0.73, 21.447], [6.62, 4.097, 19.208], [0.694, 10.261, 14.008], [8.023, 0.088, 17.852], [1.598, 2.183, 17.164], [2.782, 2.48, 21.16], [2.786, 5.978, 21.159], [2.936, 0.674, 17.502], [5.555, 0.731, 22.92], [1.671, 0.729, 21.444], [2.415, 8.315, 15.81], [7.624, 1.113, 16.275], [8.033, 9.48, 21.165], [1.673, 7.729, 21.444], [4.04, 9.267, 16.996], [8.364, 7.727, 22.972], [0.306, 7.731, 22.917], [6.921, 4.229, 21.444], [9.625, 3.778, 17.804], [5.35, 2.428, 18.82], [0.426, 2.573, 18.734], [4.204, 9.609, 13.255], [6.205, 6.55, 16.856], [9.881, 6.794, 14.599], [4.376, 2.146, 17.113], [9.356, 6.766, 19.074], [0.777, 1.942, 14.168], [0.608, 2.243, 11.587], [0.379, 5.213, 16.781], [8.041, 5.211, 17.046], [2.806, 3.024, 15.407], [9.709, 5.956, 11.561], [9.66, 2.449, 15.924]]}, "structure_after_r2SCAN": {"cell_angstrom": [10.5, 10.5, 28.0], "elements": "Si O Si O O Si Si O Si O O O O Si O Si O O O O Si O Si O O Si Si Si O O O O Si O O Si O O O Si O O O Si O Si O O O O O O O Si Si O O O O O O O Si Si Si O Si O O Si O O O Hf O O O Hf Hf O Hf O O O O O O O O O O Hf O O O Hf O O O Hf O O O O O Hf O O O Hf O Hf O Hf Hf O Hf O O O O O Hf Hf O Hf Hf O O O Hf O Hf Hf O O Hf O O O Hf O Hf Hf Ag O Ag O Ag O O Ag Ag Ag Ag Ag", "tags": "000011000110111111111010000111101010110101001101010011001110000000001100122111212212122122211111112122112221221221221211122211112212211221222111111111111111", "positions_angstrom": [[4.75, 7.036, 8.374], [2.42, 5.132, 5.628], [0.911, 1.338, 5.893], [9.968, 1.146, 5.124], [7.375, 0.459, 12.182], [7.485, 5.798, 9.078], [4.015, 5.354, 6.005], [6.361, 6.863, 8.584], [9.177, 10.267, 5.557], [0.113, 8.701, 9.663], [4.118, 9.802, 10.824], [8.077, 5.046, 7.726], [2.164, 3.773, 12.873], [3.447, 0.736, 10.26], [6.577, 4.737, 9.997], [0.972, 9.536, 10.782], [2.408, 4.373, 10.28], [7.151, 4.667, 12.568], [4.358, 1.016, 8.964], [2.455, 8.429, 8.885], [1.31, 4.595, 9.113], [4.184, 5.686, 7.614], [3.292, 8.439, 10.292], [8.884, 2.545, 7.838], [4.571, 6.675, 5.217], [6.017, 2.934, 5.98], [1.333, 4.062, 6.221], [7.246, 1.562, 11.045], [2.085, 8.407, 11.389], [7.903, 2.579, 14.01], [1.901, 0.238, 10.108], [9.097, 10.41, 7.197], [0.665, 3.065, 12.962], [2.568, 8.235, 5.236], [3.396, 2.048, 11.23], [8.727, 3.839, 6.865], [0.216, 10.078, 12.071], [6.969, 1.013, 9.531], [7.56, 3.459, 5.776], [8.267, 4.093, 13.622], [10.188, 4.301, 6.228], [6.026, 2.548, 11.415], [1.618, 2.688, 5.387], [0.97, 7.788, 8.589], [1.004, 6.181, 8.883], [9.967, 2.495, 10.404], [4.386, 8.223, 7.313], [8.491, 2.64, 11.004], [6.209, 0.022, 7.232], [9.877, 1.04, 9.661], [0.701, 8.116, 7.054], [10.209, 9.089, 5.036], [-0.052, 3.821, 9.593], [3.153, 3.649, 11.522], [6.171, 10.5, 5.602], [0.667, 1.459, 7.492], [8.637, 6.523, 9.868], [4.525, 4.467, 11.804], [4.299, 7.24, 9.95], [5.818, 1.536, 5.141], [7.659, 10.104, 5.026], [1.819, 3.884, 7.743], [4.148, 8.184, 5.691], [5.887, 1.155, 8.342], [1.2, 8.951, 5.75], [4.926, 4.071, 5.588], [9.696, 1.158, 8.083], [5.078, 9.391, 5.101], [9.903, 4.132, 13.05], [6.099, 4.167, 11.415], [1.77, 10.483, 5.762], [5.759, 2.565, 7.551], [3.65, 7.683, 14.732], [3.693, 2.391, 22.451], [-0.307, 9.394, 20.863], [3.724, 0.445, 18.872], [0.598, 8.321, 14.4], [4.582, 9.045, 18.808], [6.359, 7.641, 21.348], [3.609, 4.617, 18.451], [3.696, 5.889, 22.45], [2.55, 0.641, 22.873], [5.98, 9.271, 17.391], [4.992, 7.639, 22.821], [9.126, 10.303, 14.639], [-0.305, 5.893, 20.862], [4.944, 9.393, 20.864], [9.216, 0.798, 18.557], [-0.26, 4.14, 22.818], [7.469, 2.391, 21.059], [7.472, 5.891, 21.058], [7.392, 0.517, 14.224], [6.114, 7.611, 19.32], [8.377, 5.175, 14.819], [2.224, 10.354, 15.056], [5.21, 5.85, 18.659], [1.026, 9.475, 17.108], [1.132, 0.638, 19.186], [7.8, 4.141, 22.87], [2.029, 5.898, 18.644], [4.941, 2.392, 20.864], [2.552, 7.642, 22.872], [3.607, 7.235, 18.829], [0.889, 7.617, 19.244], [-0.31, 2.39, 20.86], [8.945, 2.39, 22.447], [2.549, 4.142, 22.875], [1.633, 6.398, 16.741], [4.991, 4.14, 22.82], [8.948, 9.39, 22.451], [6.274, 0.904, 19.124], [8.944, 5.89, 22.448], [-0.257, 0.642, 22.82], [5.234, 8.224, 15.797], [1.108, 4.141, 21.347], [2.222, 9.392, 21.06], [-0.097, 9.438, 18.735], [4.944, 5.89, 20.863], [6.088, 9.472, 14.508], [8.695, 8.808, 17.99], [1.022, 4.185, 19.244], [7.802, 0.643, 22.875], [3.695, 9.391, 22.449], [6.358, 0.641, 21.349], [6.07, 4.008, 19.129], [0.461, 10.328, 13.998], [7.528, 0.028, 17.784], [1.091, 2.104, 17.057], [2.219, 2.392, 21.062], [2.222, 5.89, 21.061], [2.412, 0.584, 17.276], [4.992, 0.643, 22.822], [1.108, 0.64, 21.346], [2.028, 8.175, 15.781], [7.23, 1.067, 16.195], [7.47, 9.391, 21.067], [1.11, 7.641, 21.346], [3.605, 9.08, 16.911], [7.801, 7.638, 22.874], [-0.258, 7.642, 22.819], [6.358, 4.141, 21.346], [9.105, 3.706, 17.746], [4.811, 2.333, 18.718], [-0.085, 2.488, 18.648], [3.818, 9.697, 13.332], [5.714, 6.457, 16.757], [9.636, 6.829, 14.44], [3.905, 2.074, 16.97], [8.827, 6.666, 18.929], [0.625, 1.972, 14.128], [0.559, 2.306, 11.555], [-0.173, 5.175, 16.662], [7.468, 5.058, 16.976], [2.606, 3.09, 15.397], [9.575, 5.883, 11.57], [9.381, 2.363, 15.862]]}, "run_times": ["melt and quench of 2 cells with the learned potential PET-MAD, 64 runs (156 atoms): 2,082 to 5,046 s each on 4 vCPUs (AMD EPYC, Intel Xeon).", "r²SCAN relaxation, 124 runs (156 atoms): 103 to 966 s each on 16 vCPUs (AMD EPYC, Intel Xeon).", "HSE06 single point, 4 runs (156 atoms): 426 to 676 s each on 16 vCPUs (AMD EPYC, Intel Xeon)."]}